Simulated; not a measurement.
{"material": "Mo₅Si₃ on ZnO(10-10)", "family": "contacts to zinc oxide and gallium oxide", "design": {"semiconductor": "ZnO", "face": "(10-10)", "contact": "Mo5Si3"}, "name": "Mo₅Si₃ on ZnO(10-10)", "semiconductor": "ZnO", "semiconductor_face": "(10-10)", "contact": "Mo5Si3", "contact_structure": "relaxed from COD 1537674", "contact_space_group": "I4/mcm", "spin": "none, so any magnetic order is left out", "terminating_element": null, "segregated_element": null, "method": "Periodic cells of alternating semiconductor and contact, each with two interfaces and its own orientation of the contact, which takes the strain. The learned potential PET-MAD chose each cell's endings and arrangement. Our DFT code then relaxed all but the semiconductor's middle in r²SCAN (PAW, 480 eV). A barrier joins r²SCAN's Fermi level to the bulk's HSE06 band edges through the electrostatic potential in that middle, with spin–orbit coupling in the valence edge. It and the interface energy are means of the cell's two interfaces. The interface energy is against the bulk semiconductor and the strained contact, whose strain energy is the learned potential's, at the chemical potentials given, which are in the middle of any range that is left free, and against the pure element for any added atoms. That with no reservoir has each cell at the potentials that favour it least, of those that the two crystals allow. A relaxation has settled once its forces are under 0.12 eV/Å and the next step promises under 0.03 eV, or once they are under 0.35 eV/Å and two steps have gained under 0.03 eV.", "check_against_measurements": {"summary": "This method failed its comparison with measurements on such contacts. Against published electron barriers of 28 contacts on ZnO and β-Ga₂O₃, it was 0.57 eV off (root mean square), and 0.28 eV too low on average. The difference between two contacts was 0.75 eV off, which is worse than the 0.25 eV of predicting none, as it makes barriers vary with the metal far more than measured ones do. Compounds and interface energies are unchecked. That comparison came before the search was made to favour stoichiometric faces, and a rerun of most of its cases was still worse than predicting none. The calculated gaps of ZnO and β-Ga₂O₃ are only 2.50 and 4.19 eV, against a measured 3.35 (as quoted in Allen's thesis, University of Canterbury, 2008) and 4.88 (as quoted by Mock et al., Physical Review B 96, 245205, 2017), so hole barriers are probably too low. So these values are this method's, and aren't known to be a real contact's.", "properties": {}}, "notes": ["every interface is clean and at 0 K; the search lets the outer 3 to 4 Å of each crystal mix, which for a reactive metal can take up most or all of the contact, as that may be only 11 Å thick", "the search is short and can miss the lowest arrangement, and the barriers have no image lowering or band bending", "the k-mesh is shifted to leave out the zone's centre, so states at a band's very edge aren't sampled; a negative barrier means that the Fermi level lies in the band, and its size is rough", "VASP supplied the band edges' small steps from the k-mesh to the true extrema, and the spin–orbit shift", "in choosing the cells, any more or less O than a stoichiometric face has was priced at whichever end of the semiconductor's range of chemical potentials favours it least"], "caution": "Some of these results are doubtful; see the notes after them.", "electron_barrier_eV": -0.08, "hole_barrier_eV": 2.58, "hse06_band_gap_eV": 2.5, "interface_energy_J_per_m2": 1.73, "interface_energy_with_no_reservoir_J_per_m2": 1.92, "values_are": "means over the cells", "cells_without_a_result": 0, "barrier_standard_error_eV": 0.19, "barrier_standard_error_is": "from the 0.27 eV by which such a contact's cells usually scatter", "chemical_potentials_against_the_elements_eV": {"Zn": -1.64, "O": -1.64, "Mo": -0.32, "Si": -0.53}, "cells": [{"contact_face": "(100)", "contact_strains_percent": [6.8, 0.8], "area_angstrom2": 50.8, "formula": "Mo24O54Si16Zn54", "electron_barrier_eV": -0.01, "hole_barrier_eV": 2.51, "interface_energy_J_per_m2": 1.77, "k_mesh": [6, 4, 1], "largest_force_eV_per_angstrom": 0.058, "relaxation_settled": true, "thickest_mixed_layer_angstrom": 0.0, "contact_atoms": 40, "contact_atoms_over_3.6_angstrom_from_the_semiconductors": 22, "structure_from_the_learned_potential": {"lattice_angstrom": [[0.0, 5.226, 0.0], [-9.716, 0.0, 0.0], [2.152, -0.655, 37.175]], "species": ["Mo", "Si", "Si", "Mo", "Mo", "Mo", "Si", "Si", "Mo", "Mo", "Mo", "Mo", "Si", "Si", "O", "Zn", "O", "Zn", "O", "Zn", "Zn", "O", "O", "Zn", "Zn", "O", "O", "Zn", "Zn", "O", "O", "Zn", "Zn", "O", "O", "Zn", "Zn", "O", "O", "O", "O", "Zn", "Zn", "Zn", "Zn", "O", "Zn", "O", "Zn", "O", "Zn", "O", "Zn", "O", "Zn", "O", "Zn", "O", "Zn", "O", "Zn", "O", "Zn", "O", "Zn", "O", "Zn", "O", "Zn", "O", "Zn", "O", "Zn", "O", "Zn", "O", "Zn", "O", "Zn", "O", "Zn", "O", "Zn", "O", "Zn", "O", "Zn", "O", "Zn", "O", "Zn", "O", "Zn", "Zn", "Zn", "O", "O", "O", "O", "O", "Zn", "Zn", "Zn", "O", "Zn", "Zn", "O", "O", "Zn", "O", "O", "Zn", "Zn", "O", "O", "Zn", "Zn", "Zn", "O", "O", "Zn", "O", "Si", "Si", "Mo", "Mo", "Mo", "Mo", "Si", "Si", "Mo", "Mo", "Mo", "Si", "Mo", "Si", "Mo", "Mo", "Si", "Si", "Mo", "Mo", "Mo", "Mo", "Si", "Si", "Mo", "Mo"], "cartesian_positions_angstrom": [[-6.418, 3.33, -16.294], [-1.567, 3.403, -16.273], [-1.57, 0.646, -16.265], [-6.432, 0.731, -16.066], [-3.708, 2.018, -15.589], [-9.068, 4.644, -15.388], [-4.697, 4.365, -14.695], [-8.069, 2.302, -14.594], [-0.851, 2.011, -14.361], [-2.314, 4.568, -14.096], [-5.664, 1.91, -13.717], [-6.881, 4.554, -13.555], [-3.1, 1.702, -13.201], [-9.573, 0.232, -13.031], [-5.746, 0.515, -12.248], [-4.3, 3.708, -12.24], [-1.042, 4.721, -12.14], [-7.833, 2.416, -12.059], [-8.252, 0.315, -12.031], [-1.182, 2.718, -11.925], [-4.971, 0.163, -10.363], [-4.826, 3.367, -10.343], [-8.105, 3.078, -10.268], [-1.638, 5.11, -10.218], [-8.114, 5.053, -10.111], [-1.575, 3.105, -10.104], [-3.285, 0.606, -9.451], [-6.394, 2.623, -9.362], [-3.295, 2.596, -9.354], [-6.527, 0.638, -9.309], [-0.027, 0.506, -9.295], [-9.671, 2.468, -9.2], [-3.261, 5.211, -7.513], [-6.464, 3.231, -7.505], [-3.251, 3.23, -7.5], [-6.472, 5.211, -7.429], [-0.015, 5.169, -7.382], [-9.697, 3.197, -7.41], [-1.658, 0.612, -6.558], [-4.847, 0.629, -6.554], [-8.096, 0.609, -6.53], [-4.853, 2.61, -6.526], [-1.647, 2.594, -6.526], [-8.054, 2.587, -6.51], [-4.855, 0.008, -4.659], [-4.859, 3.253, -4.683], [-1.625, 0.004, -4.658], [-1.621, 3.248, -4.682], [-8.097, -0.003, -4.639], [-8.092, 3.246, -4.672], [-6.478, 2.62, -3.74], [-6.478, 0.64, -3.74], [-3.239, 2.62, -3.74], [-3.239, 0.64, -3.74], [0.0, 2.62, -3.74], [0.0, 0.64, -3.74], [-3.239, 0.008, -1.87], [-3.239, 3.253, -1.87], [0.0, 0.008, -1.87], [0.0, 3.253, -1.87], [-6.478, 0.008, -1.87], [-6.478, 3.253, -1.87], [-4.858, 2.62, -0.935], [-4.858, 0.64, -0.935], [-1.619, 2.62, -0.935], [-1.619, 0.64, -0.935], [-8.097, 2.62, -0.935], [-8.097, 0.64, -0.935], [-1.619, 0.008, 0.935], [-1.619, 3.253, 0.935], [-8.097, 0.008, 0.935], [-8.097, 3.253, 0.935], [-4.858, 0.008, 0.935], [-4.858, 3.253, 0.935], [-3.239, 2.62, 1.87], [-3.239, 0.64, 1.87], [0.0, 2.62, 1.87], [0.0, 0.64, 1.87], [-6.478, 2.62, 1.87], [-6.478, 0.64, 1.87], [0.0, 0.008, 3.74], [0.0, 3.253, 3.74], [-6.478, 0.008, 3.74], [-6.478, 3.253, 3.74], [-3.239, 0.008, 3.74], [-3.239, 3.253, 3.74], [-1.62, 2.624, 4.663], [-1.616, 0.641, 4.683], [-8.098, 2.611, 4.641], [-8.099, 0.634, 4.676], [-4.858, 2.621, 4.658], [-4.856, 0.642, 4.672], [-4.835, 5.212, 6.507], [-8.117, 5.202, 6.513], [-1.587, 5.223, 6.524], [-8.112, 3.226, 6.528], [-1.628, 3.241, 6.566], [-4.868, 3.232, 6.561], [-6.474, 0.591, 7.426], [-3.217, 0.637, 7.451], [-6.506, 2.567, 7.426], [-0.0, 2.59, 7.452], [-3.251, 2.616, 7.473], [-9.702, 0.608, 7.52], [-6.46, 5.1, 9.215], [-3.146, 5.243, 9.28], [-9.685, 3.22, 9.337], [-6.588, 3.122, 9.34], [-9.67, 5.193, 9.378], [-3.306, 3.259, 9.406], [-4.839, 0.584, 10.132], [-4.955, 2.583, 10.24], [-1.608, 2.749, 10.233], [-1.57, 0.762, 10.258], [-7.994, 0.418, 10.317], [-8.174, 2.4, 10.318], [-4.537, 0.12, 11.954], [-7.498, 4.72, 12.02], [-1.59, 3.726, 12.02], [-5.874, 3.323, 12.092], [-1.879, 0.647, 12.153], [-8.752, 2.762, 12.242], [-5.972, 1.838, 13.06], [-2.673, 3.352, 13.236], [-9.662, 4.033, 13.618], [-8.467, 1.332, 13.676], [-3.64, 1.264, 14.091], [-4.96, 3.921, 14.197], [-1.12, 1.103, 14.56], [-7.404, 4.244, 14.687], [-6.478, 1.402, 15.499], [-2.109, 3.986, 15.518], [-9.165, 2.683, 16.046], [-4.271, 2.665, 16.239], [-9.158, 0.065, 16.274], [-4.292, 0.048, 16.252], [-2.09, 1.388, 16.907], [-6.45, 3.935, 16.972], [-1.036, 3.862, 17.774], [-7.544, 1.475, 17.785], [-3.556, 3.992, 18.366], [-5.044, 1.329, 18.351], [-0.186, 1.397, 18.804], [-8.392, 3.96, 18.803], [-2.689, 1.241, 19.346], [-5.914, 4.079, 19.438], [-1.604, 4.013, 20.184], [-6.921, 1.341, 20.238]]}, "structure_relaxed_in_r2scan": {"lattice_angstrom": [[0.0, 5.226, 0.0], [-9.716, 0.0, 0.0], [1.994, -0.709, 37.304]], "species": ["Mo", "Si", "Si", "Mo", "Mo", "Mo", "Si", "Si", "Mo", "Mo", "Mo", "Mo", "Si", "Si", "O", "Zn", "O", "Zn", "O", "Zn", "Zn", "O", "O", "Zn", "Zn", "O", "O", "Zn", "Zn", "O", "O", "Zn", "Zn", "O", "O", "Zn", "Zn", "O", "O", "O", "O", "Zn", "Zn", "Zn", "Zn", "O", "Zn", "O", "Zn", "O", "Zn", "O", "Zn", "O", "Zn", "O", "Zn", "O", "Zn", "O", "Zn", "O", "Zn", "O", "Zn", "O", "Zn", "O", "Zn", "O", "Zn", "O", "Zn", "O", "Zn", "O", "Zn", "O", "Zn", "O", "Zn", "O", "Zn", "O", "Zn", "O", "Zn", "O", "Zn", "O", "Zn", "O", "Zn", "Zn", "Zn", "O", "O", "O", "O", "O", "Zn", "Zn", "Zn", "O", "Zn", "Zn", "O", "O", "Zn", "O", "O", "Zn", "Zn", "O", "O", "Zn", "Zn", "Zn", "O", "O", "Zn", "O", "Si", "Si", "Mo", "Mo", "Mo", "Mo", "Si", "Si", "Mo", "Mo", "Mo", "Si", "Mo", "Si", "Mo", "Mo", "Si", "Si", "Mo", "Mo", "Mo", "Mo", "Si", "Si", "Mo", "Mo"], "cartesian_positions_angstrom": [[-6.306, 3.397, -16.364], [-1.47, 3.519, -16.385], [-1.467, 0.819, -16.381], [-6.314, 0.775, -16.307], [-3.627, 2.117, -15.73], [-9.011, 4.785, -15.521], [-4.608, 4.46, -14.794], [-7.928, 2.237, -14.736], [-0.741, 2.179, -14.433], [-2.234, 4.808, -14.316], [-5.562, 1.716, -13.807], [-6.877, 4.732, -13.772], [-3.115, 2.528, -13.38], [-9.65, 0.341, -13.105], [-5.642, 0.386, -12.161], [-5.048, 3.503, -12.074], [-1.173, 4.917, -12.194], [-7.849, 2.495, -12.232], [-8.286, 0.292, -12.155], [-1.078, 2.843, -11.992], [-4.954, 0.225, -10.29], [-4.881, 3.413, -10.147], [-8.094, 3.11, -10.357], [-1.621, 5.166, -10.252], [-8.094, 5.097, -10.24], [-1.552, 3.164, -10.148], [-3.253, 0.653, -9.442], [-6.487, 2.635, -9.306], [-3.254, 2.646, -9.37], [-6.57, 0.659, -9.287], [0.004, 0.544, -9.335], [-9.645, 2.51, -9.265], [-3.252, 5.231, -7.523], [-6.489, 3.249, -7.447], [-3.238, 3.253, -7.488], [-6.489, 5.224, -7.43], [-0.006, 5.189, -7.441], [-9.694, 3.214, -7.444], [-1.641, 0.624, -6.566], [-4.848, 0.642, -6.559], [-8.114, 0.621, -6.518], [-4.848, 2.625, -6.538], [-1.631, 2.608, -6.543], [-8.086, 2.594, -6.498], [-4.855, 0.012, -4.674], [-4.858, 3.256, -4.676], [-1.623, 0.008, -4.677], [-1.62, 3.25, -4.681], [-8.098, -0.0, -4.647], [-8.096, 3.251, -4.654], [-6.478, 2.62, -3.74], [-6.478, 0.64, -3.74], [-3.239, 2.62, -3.74], [-3.239, 0.64, -3.74], [0.0, 2.62, -3.74], [0.0, 0.64, -3.74], [-3.239, 0.008, -1.87], [-3.239, 3.253, -1.87], [0.0, 0.008, -1.87], [0.0, 3.253, -1.87], [-6.478, 0.008, -1.87], [-6.478, 3.253, -1.87], [-4.858, 2.62, -0.935], [-4.858, 0.64, -0.935], [-1.619, 2.62, -0.935], [-1.619, 0.64, -0.935], [-8.097, 2.62, -0.935], [-8.097, 0.64, -0.935], [-1.619, 0.008, 0.935], [-1.619, 3.253, 0.935], [-8.097, 0.008, 0.935], [-8.097, 3.253, 0.935], [-4.858, 0.008, 0.935], [-4.858, 3.253, 0.935], [-3.239, 2.62, 1.87], [-3.239, 0.64, 1.87], [0.0, 2.62, 1.87], [0.0, 0.64, 1.87], [-6.478, 2.62, 1.87], [-6.478, 0.64, 1.87], [0.0, 0.008, 3.74], [0.0, 3.253, 3.74], [-6.478, 0.008, 3.74], [-6.478, 3.253, 3.74], [-3.239, 0.008, 3.74], [-3.239, 3.253, 3.74], [-1.62, 2.627, 4.685], [-1.616, 0.644, 4.677], [-8.1, 2.612, 4.653], [-8.099, 0.636, 4.665], [-4.858, 2.622, 4.669], [-4.854, 0.643, 4.659], [-4.822, 5.224, 6.513], [-8.114, 5.218, 6.526], [-1.581, 5.237, 6.54], [-8.12, 3.243, 6.516], [-1.627, 3.254, 6.571], [-4.86, 3.244, 6.55], [-6.462, 0.615, 7.4], [-3.211, 0.654, 7.451], [-6.507, 2.588, 7.425], [0.006, 2.614, 7.488], [-3.252, 2.633, 7.503], [-9.699, 0.632, 7.514], [-6.444, 5.149, 9.219], [-3.143, 5.275, 9.305], [-9.683, 3.262, 9.353], [-6.599, 3.174, 9.296], [-9.66, 5.238, 9.409], [-3.321, 3.287, 9.408], [-4.826, 0.616, 10.147], [-4.984, 2.618, 10.256], [-1.611, 2.772, 10.246], [-1.57, 0.797, 10.263], [-7.978, 0.496, 10.279], [-8.154, 2.466, 10.366], [-4.444, 0.221, 11.995], [-7.41, 4.797, 12.018], [-1.641, 3.746, 12.019], [-6.002, 3.18, 11.99], [-1.772, 0.684, 12.214], [-8.83, 2.738, 12.273], [-6.033, 1.816, 13.06], [-2.812, 3.443, 13.169], [-9.72, 4.059, 13.599], [-8.566, 1.246, 13.65], [-3.666, 1.383, 14.125], [-5.056, 3.948, 14.214], [-1.193, 1.356, 14.568], [-7.492, 4.177, 14.71], [-6.545, 1.422, 15.512], [-2.182, 3.981, 15.476], [-9.226, 2.737, 16.136], [-4.348, 2.696, 16.232], [-9.254, 0.129, 16.211], [-4.356, 0.087, 16.198], [-2.188, 1.4, 16.9], [-6.508, 4.008, 17.005], [-1.128, 3.998, 17.747], [-7.624, 1.443, 17.777], [-3.651, 4.028, 18.337], [-5.104, 1.381, 18.331], [-0.228, 1.451, 18.818], [-8.472, 4.037, 18.794], [-2.74, 1.331, 19.336], [-5.974, 4.02, 19.46], [-1.648, 4.057, 20.164], [-6.995, 1.438, 20.217]]}}, {"contact_face": "(110)", "contact_strains_percent": [6.8, -5.0], "area_angstrom2": 67.7, "formula": "Mo40O66Si28Zn66", "electron_barrier_eV": -0.16, "hole_barrier_eV": 2.66, "interface_energy_J_per_m2": 1.69, "rough_electron_barriers_at_the_semiconductors_upper_and_lower_faces_from_the_field_in_its_middle_eV": [-0.34, 0.02], "k_mesh": [6, 2, 1], "largest_force_eV_per_angstrom": 0.048, "relaxation_settled": true, "thickest_mixed_layer_angstrom": 0.0, "contact_atoms": 68, "contact_atoms_over_3.6_angstrom_from_the_semiconductors": 44, "structure_from_the_learned_potential": {"lattice_angstrom": [[0.0, 5.226, 0.0], [-12.955, 0.0, 0.0], [4.86, -2.568, 38.209]], "species": ["Mo", "Mo", "Mo", "Mo", "Si", "Mo", "Mo", "Mo", "Mo", "Si", "Si", "Si", "Si", "Si", "O", "Zn", "O", "O", "Zn", "Zn", "Zn", "Zn", "O", "O", "Zn", "Zn", "O", "O", "O", "O", "Zn", "Zn", "O", "Zn", "O", "O", "Zn", "Zn", "O", "Zn", "Zn", "O", "O", "O", "O", "Zn", "Zn", "Zn", "O", "O", "O", "O", "Zn", "Zn", "Zn", "Zn", "Zn", "O", "Zn", "O", "Zn", "O", "Zn", "O", "Zn", "O", "Zn", "O", "Zn", "O", "Zn", "O", "Zn", "O", "Zn", "O", "Zn", "O", "Zn", "O", "Zn", "O", "Zn", "O", "Zn", "O", "Zn", "O", "Zn", "O", "Zn", "O", "Zn", "O", "Zn", "O", "Zn", "O", "Zn", "O", "Zn", "O", "Zn", "O", "Zn", "O", "Zn", "O", "Zn", "O", "Zn", "O", "Zn", "O", "Zn", "O", "Zn", "O", "Zn", "O", "Zn", "Zn", "Zn", "Zn", "O", "O", "O", "O", "Zn", "Zn", "O", "O", "O", "O", "Zn", "Zn", "O", "O", "Zn", "Zn", "Zn", "Zn", "O", "O", "Zn", "O", "Si", "Si", "Si", "Si", "Si", "Mo", "Mo", "Mo", "Mo", "Si", "Mo", "Mo", "Mo", "Mo", "Si", "Si", "Mo", "Mo", "Si", "Si", "Mo", "Mo", "Mo", "Mo", "Mo", "Mo", "Si", "Si", "Mo", "Mo", "Mo", "Mo", "Si", "Si", "Si", "Si", "Mo", "Mo", "Mo", "Mo", "Si", "Si", "Mo", "Mo", "Mo", "Mo", "Si", "Si", "Mo", "Mo", "Si", "Si", "Mo", "Mo"], "cartesian_positions_angstrom": [[-4.232, 3.821, -15.732], [-8.727, 3.821, -15.728], [-10.654, 0.972, -15.643], [-2.307, 0.973, -15.639], [-12.957, 1.377, -14.851], [-7.785, 0.889, -14.814], [-5.172, 0.893, -14.814], [-1.379, 3.737, -14.705], [-11.575, 3.734, -14.704], [-6.478, 3.812, -14.566], [-9.661, 2.424, -13.862], [-3.293, 2.431, -13.862], [-10.204, 0.051, -13.147], [-2.756, 0.057, -13.146], [-6.476, 2.984, -13.062], [-12.956, 5.021, -12.816], [-4.146, 5.033, -12.27], [-8.813, 5.025, -12.275], [-4.745, 2.996, -12.144], [-8.206, 2.992, -12.147], [-11.48, 2.726, -12.156], [-1.482, 2.73, -12.154], [-11.331, 0.641, -11.962], [-1.625, 0.642, -11.962], [-4.793, 5.175, -10.319], [-8.168, 5.173, -10.321], [-11.353, 3.189, -10.277], [-1.607, 3.19, -10.275], [-4.865, 3.164, -10.246], [-8.092, 3.163, -10.248], [-11.317, 5.157, -10.081], [-1.642, 5.157, -10.081], [-6.48, 0.544, -9.521], [-6.479, 2.527, -9.338], [-3.273, 0.595, -9.291], [-9.686, 0.595, -9.293], [-3.24, 2.564, -9.31], [-9.719, 2.564, -9.313], [-12.957, 0.586, -9.272], [-12.957, 2.557, -9.285], [-6.479, 5.195, -7.545], [-6.478, 3.214, -7.515], [-3.238, 3.216, -7.474], [-9.718, 3.216, -7.476], [-0.0, 3.215, -7.456], [-3.264, 5.192, -7.399], [-9.694, 5.192, -7.401], [-12.956, 5.189, -7.37], [-4.902, 0.615, -6.564], [-8.056, 0.615, -6.564], [-1.636, 0.613, -6.525], [-11.321, 0.614, -6.525], [-8.085, 2.597, -6.531], [-4.872, 2.597, -6.531], [-1.628, 2.591, -6.512], [-11.327, 2.591, -6.513], [-4.865, 0.006, -4.662], [-4.858, 3.249, -4.688], [-1.621, -0.003, -4.635], [-1.619, 3.247, -4.674], [-11.334, -0.003, -4.635], [-11.336, 3.247, -4.675], [-8.091, 0.006, -4.663], [-8.097, 3.249, -4.688], [-6.478, 2.62, -3.74], [-6.478, 0.64, -3.74], [-3.239, 2.62, -3.74], [-3.239, 0.64, -3.74], [0.0, 2.62, -3.74], [0.0, 0.64, -3.74], [-9.716, 2.62, -3.74], [-9.716, 0.64, -3.74], [-3.239, 0.008, -1.87], [-3.239, 3.253, -1.87], [0.0, 0.008, -1.87], [0.0, 3.253, -1.87], [-9.716, 0.008, -1.87], [-9.716, 3.253, -1.87], [-6.478, 0.008, -1.87], [-6.478, 3.253, -1.87], [-4.858, 2.62, -0.935], [-4.858, 0.64, -0.935], [-1.619, 2.62, -0.935], [-1.619, 0.64, -0.935], [-11.336, 2.62, -0.935], [-11.336, 0.64, -0.935], [-8.097, 2.62, -0.935], [-8.097, 0.64, -0.935], [-1.619, 0.008, 0.935], [-1.619, 3.253, 0.935], [-11.336, 0.008, 0.935], [-11.336, 3.253, 0.935], [-8.097, 0.008, 0.935], [-8.097, 3.253, 0.935], [-4.858, 0.008, 0.935], [-4.858, 3.253, 0.935], [-3.239, 2.62, 1.87], [-3.239, 0.64, 1.87], [0.0, 2.62, 1.87], [0.0, 0.64, 1.87], [-9.716, 2.62, 1.87], [-9.716, 0.64, 1.87], [-6.478, 2.62, 1.87], [-6.478, 0.64, 1.87], [0.0, 0.008, 3.74], [0.0, 3.253, 3.74], [-9.716, 0.008, 3.74], [-9.716, 3.253, 3.74], [-6.478, 0.008, 3.74], [-6.478, 3.253, 3.74], [-3.239, 0.008, 3.74], [-3.239, 3.253, 3.74], [-1.619, 2.606, 4.606], [-1.62, 0.634, 4.683], [-11.328, 2.607, 4.618], [-11.341, 0.633, 4.688], [-8.097, 2.626, 4.704], [-8.097, 0.636, 4.699], [-4.866, 2.608, 4.618], [-4.853, 0.633, 4.687], [-1.619, 5.205, 6.514], [-8.097, 5.183, 6.53], [-11.335, 5.214, 6.528], [-4.86, 5.215, 6.529], [-4.89, 3.246, 6.5], [-11.301, 3.245, 6.5], [-1.618, 3.236, 6.496], [-8.096, 3.195, 6.688], [-3.263, 2.584, 7.298], [-12.928, 2.584, 7.3], [-6.49, 0.591, 7.454], [-9.705, 0.589, 7.454], [-3.228, 0.617, 7.489], [-0.011, 0.616, 7.489], [-6.418, 2.601, 7.517], [-9.774, 2.6, 7.518], [-3.238, 3.3, 9.172], [-12.948, 3.299, 9.175], [-6.364, 0.426, 9.357], [-9.827, 0.424, 9.356], [-3.101, 0.163, 9.37], [-0.136, 0.159, 9.371], [-5.761, 2.462, 9.472], [-10.433, 2.45, 9.471], [-1.615, 2.456, 10.03], [-8.097, 0.408, 10.271], [-4.374, 2.715, 10.348], [-11.816, 2.708, 10.353], [-4.91, 5.088, 11.075], [-11.281, 5.079, 11.075], [-8.096, 1.24, 11.774], [-0.24, 1.166, 11.917], [-2.994, 1.176, 11.917], [-9.4, 3.55, 12.029], [-6.788, 3.549, 12.028], [-1.621, 4.024, 12.069], [-3.929, 3.627, 12.851], [-12.268, 3.624, 12.852], [-10.344, 1.255, 12.94], [-5.851, 1.251, 12.943], [-3.779, 1.182, 14.312], [-10.271, 3.871, 14.311], [-8.095, 5.17, 14.139], [-1.622, 2.497, 14.294], [-5.924, 3.859, 14.313], [-12.416, 1.188, 14.313], [-1.619, 5.079, 14.358], [-8.099, 2.487, 14.356], [-5.801, 1.184, 15.697], [-12.294, 3.816, 15.678], [-3.902, 3.819, 15.681], [-10.394, 1.182, 15.697], [-1.62, 3.7, 16.593], [-8.097, 1.057, 16.549], [-9.386, 3.822, 16.662], [-2.91, 1.201, 16.698], [-6.809, 3.823, 16.662], [-0.331, 1.199, 16.697], [-4.86, 2.515, 17.709], [-11.338, 5.106, 17.709], [-4.858, 5.108, 17.71], [-11.336, 2.516, 17.708], [-2.91, 3.821, 18.76], [-9.387, 1.202, 18.722], [-0.329, 3.816, 18.76], [-6.807, 1.196, 18.725], [-8.097, 3.695, 18.831], [-1.62, 1.045, 18.871], [-3.92, 1.184, 19.726], [-10.383, 3.817, 19.74], [-5.811, 3.815, 19.743], [-12.275, 1.182, 19.724], [-3.79, 3.869, 21.114], [-10.255, 1.186, 21.108], [-8.099, 2.503, 21.136], [-1.616, 5.165, 21.283], [-5.94, 1.19, 21.11], [-12.402, 3.857, 21.112], [-1.62, 2.483, 21.062], [-8.097, 5.082, 21.063]]}, "structure_relaxed_in_r2scan": {"lattice_angstrom": [[0.0, 5.226, 0.0], [-12.955, 0.0, 0.0], [4.859, -2.572, 38.22]], "species": ["Mo", "Mo", "Mo", "Mo", "Si", "Mo", "Mo", "Mo", "Mo", "Si", "Si", "Si", "Si", "Si", "O", "Zn", "O", "O", "Zn", "Zn", "Zn", "Zn", "O", "O", "Zn", "Zn", "O", "O", "O", "O", "Zn", "Zn", "O", "Zn", "O", "O", "Zn", "Zn", "O", "Zn", "Zn", "O", "O", "O", "O", "Zn", "Zn", "Zn", "O", "O", "O", "O", "Zn", "Zn", "Zn", "Zn", "Zn", "O", "Zn", "O", "Zn", "O", "Zn", "O", "Zn", "O", "Zn", "O", "Zn", "O", "Zn", "O", "Zn", "O", "Zn", "O", "Zn", "O", "Zn", "O", "Zn", "O", "Zn", "O", "Zn", "O", "Zn", "O", "Zn", "O", "Zn", "O", "Zn", "O", "Zn", "O", "Zn", "O", "Zn", "O", "Zn", "O", "Zn", "O", "Zn", "O", "Zn", "O", "Zn", "O", "Zn", "O", "Zn", "O", "Zn", "O", "Zn", "O", "Zn", "O", "Zn", "Zn", "Zn", "Zn", "O", "O", "O", "O", "Zn", "Zn", "O", "O", "O", "O", "Zn", "Zn", "O", "O", "Zn", "Zn", "Zn", "Zn", "O", "O", "Zn", "O", "Si", "Si", "Si", "Si", "Si", "Mo", "Mo", "Mo", "Mo", "Si", "Mo", "Mo", "Mo", "Mo", "Si", "Si", "Mo", "Mo", "Si", "Si", "Mo", "Mo", "Mo", "Mo", "Mo", "Mo", "Si", "Si", "Mo", "Mo", "Mo", "Mo", "Si", "Si", "Si", "Si", "Mo", "Mo", "Mo", "Mo", "Si", "Si", "Mo", "Mo", "Mo", "Mo", "Si", "Si", "Mo", "Mo", "Si", "Si", "Mo", "Mo"], "cartesian_positions_angstrom": [[-4.224, 3.781, -15.756], [-8.733, 3.78, -15.755], [-10.651, 1.007, -15.702], [-2.307, 1.008, -15.702], [-12.956, 1.306, -14.894], [-7.741, 0.954, -14.855], [-5.216, 0.957, -14.854], [-1.365, 3.708, -14.72], [-11.592, 3.708, -14.721], [-6.478, 3.849, -14.564], [-9.654, 2.421, -13.874], [-3.303, 2.422, -13.875], [-10.193, 0.048, -13.182], [-2.765, 0.049, -13.182], [-6.478, 3.063, -13.051], [-12.957, 4.953, -12.816], [-4.106, 5.01, -12.239], [-8.852, 5.009, -12.239], [-4.736, 3.007, -12.145], [-8.221, 3.007, -12.146], [-11.442, 2.728, -12.17], [-1.516, 2.728, -12.169], [-11.344, 0.651, -12.003], [-1.614, 0.652, -12.003], [-4.784, 5.191, -10.338], [-8.173, 5.19, -10.338], [-11.351, 3.204, -10.276], [-1.607, 3.204, -10.275], [-4.864, 3.179, -10.231], [-8.094, 3.178, -10.232], [-11.31, 5.177, -10.13], [-1.647, 5.178, -10.13], [-6.479, 0.55, -9.527], [-6.479, 2.536, -9.348], [-3.263, 0.607, -9.289], [-9.694, 0.607, -9.29], [-3.236, 2.576, -9.316], [-9.721, 2.576, -9.317], [-12.956, 0.594, -9.296], [-12.956, 2.569, -9.3], [-6.478, 5.194, -7.566], [-6.478, 3.216, -7.506], [-3.236, 3.222, -7.465], [-9.72, 3.222, -7.466], [-0.001, 3.222, -7.46], [-3.259, 5.197, -7.414], [-9.697, 5.197, -7.414], [-12.956, 5.197, -7.406], [-4.902, 0.616, -6.566], [-8.054, 0.616, -6.566], [-1.63, 0.618, -6.527], [-11.327, 0.618, -6.527], [-8.085, 2.598, -6.537], [-4.871, 2.598, -6.537], [-1.625, 2.595, -6.518], [-11.332, 2.595, -6.518], [-4.866, 0.005, -4.673], [-4.858, 3.248, -4.683], [-1.62, -0.002, -4.646], [-1.619, 3.248, -4.67], [-11.335, -0.002, -4.646], [-11.336, 3.248, -4.67], [-8.09, 0.005, -4.673], [-8.097, 3.248, -4.683], [-6.478, 2.62, -3.74], [-6.478, 0.64, -3.74], [-3.239, 2.62, -3.74], [-3.239, 0.64, -3.74], [0.0, 2.62, -3.74], [0.0, 0.64, -3.74], [-9.716, 2.62, -3.74], [-9.716, 0.64, -3.74], [-3.239, 0.008, -1.87], [-3.239, 3.253, -1.87], [0.0, 0.008, -1.87], [0.0, 3.253, -1.87], [-9.716, 0.008, -1.87], [-9.716, 3.253, -1.87], [-6.478, 0.008, -1.87], [-6.478, 3.253, -1.87], [-4.858, 2.62, -0.935], [-4.858, 0.64, -0.935], [-1.619, 2.62, -0.935], [-1.619, 0.64, -0.935], [-11.336, 2.62, -0.935], [-11.336, 0.64, -0.935], [-8.097, 2.62, -0.935], [-8.097, 0.64, -0.935], [-1.619, 0.008, 0.935], [-1.619, 3.253, 0.935], [-11.336, 0.008, 0.935], [-11.336, 3.253, 0.935], [-8.097, 0.008, 0.935], [-8.097, 3.253, 0.935], [-4.858, 0.008, 0.935], [-4.858, 3.253, 0.935], [-3.239, 2.62, 1.87], [-3.239, 0.64, 1.87], [0.0, 2.62, 1.87], [0.0, 0.64, 1.87], [-9.716, 2.62, 1.87], [-9.716, 0.64, 1.87], [-6.478, 2.62, 1.87], [-6.478, 0.64, 1.87], [0.0, 0.008, 3.74], [0.0, 3.253, 3.74], [-9.716, 0.008, 3.74], [-9.716, 3.253, 3.74], [-6.478, 0.008, 3.74], [-6.478, 3.253, 3.74], [-3.239, 0.008, 3.74], [-3.239, 3.253, 3.74], [-1.619, 2.611, 4.629], [-1.619, 0.636, 4.679], [-11.329, 2.607, 4.628], [-11.342, 0.635, 4.677], [-8.097, 2.623, 4.72], [-8.097, 0.637, 4.687], [-4.864, 2.607, 4.629], [-4.852, 0.635, 4.677], [-1.619, 5.213, 6.52], [-8.097, 5.187, 6.534], [-11.338, 5.221, 6.531], [-4.855, 5.222, 6.531], [-4.88, 3.254, 6.496], [-11.313, 3.253, 6.496], [-1.619, 3.24, 6.514], [-8.097, 3.197, 6.694], [-3.268, 2.6, 7.344], [-12.925, 2.599, 7.344], [-6.489, 0.601, 7.433], [-9.705, 0.6, 7.433], [-3.227, 0.627, 7.486], [-0.011, 0.626, 7.486], [-6.412, 2.613, 7.531], [-9.782, 2.612, 7.531], [-3.233, 3.306, 9.212], [-12.96, 3.304, 9.212], [-6.355, 0.436, 9.348], [-9.837, 0.435, 9.349], [-3.132, 0.155, 9.381], [-0.106, 0.154, 9.381], [-5.724, 2.437, 9.435], [-10.47, 2.436, 9.435], [-1.619, 2.382, 10.024], [-8.096, 0.493, 10.257], [-4.388, 2.701, 10.387], [-11.805, 2.7, 10.388], [-4.923, 5.077, 11.08], [-11.27, 5.077, 11.08], [-8.097, 1.279, 11.77], [-0.255, 1.136, 11.927], [-2.985, 1.137, 11.927], [-9.36, 3.611, 12.062], [-6.834, 3.612, 12.062], [-1.619, 3.958, 12.101], [-3.926, 3.662, 12.909], [-12.268, 3.662, 12.908], [-10.351, 1.211, 12.96], [-5.843, 1.212, 12.961], [-3.778, 1.22, 14.314], [-10.257, 3.849, 14.333], [-8.096, 5.176, 14.164], [-1.621, 2.513, 14.286], [-5.938, 3.842, 14.333], [-12.416, 1.226, 14.313], [-1.618, 5.13, 14.358], [-8.098, 2.469, 14.351], [-5.798, 1.206, 15.702], [-12.281, 3.813, 15.703], [-3.913, 3.816, 15.703], [-10.397, 1.203, 15.702], [-1.62, 3.724, 16.569], [-8.097, 1.08, 16.544], [-9.394, 3.823, 16.685], [-2.907, 1.193, 16.706], [-6.8, 3.824, 16.685], [-0.332, 1.192, 16.706], [-4.858, 2.503, 17.712], [-11.336, 5.109, 17.713], [-4.858, 5.11, 17.713], [-11.336, 2.502, 17.712], [-2.917, 3.822, 18.741], [-9.385, 1.192, 18.719], [-0.322, 3.823, 18.74], [-6.809, 1.193, 18.719], [-8.097, 3.721, 18.856], [-1.619, 1.078, 18.881], [-3.919, 1.204, 19.723], [-10.391, 3.814, 19.722], [-5.803, 3.814, 19.722], [-12.275, 1.204, 19.724], [-3.78, 3.846, 21.094], [-10.255, 1.221, 21.112], [-8.097, 2.513, 21.141], [-1.618, 5.172, 21.261], [-5.938, 1.224, 21.112], [-12.415, 3.838, 21.093], [-1.621, 2.466, 21.073], [-8.097, 5.129, 21.066]]}}], "notes_on_the_results": {"notes": ["at electron barriers under 0.37 eV the Fermi level is inside r²SCAN's own conduction band, whose electrons may hold the barrier up", "the search could add or remove atoms at the chemical potentials given, as if from a reservoir, and the interface energy includes what that gained; had the two crystals been their only source, with pure elements left over, the same cells would give 1.92 J/m², or less if those elements reacted in turn"]}, "run_times": ["structure search with the learned potential PET-MAD, 2 runs (148 to 200 atoms): 978 to 1,788 s each on 16 vCPUs (AMD EPYC).", "r²SCAN relaxation in our DFT code, 2 runs (148 to 200 atoms): 418 to 564 s each on 16 vCPUs (AMD EPYC).", "r²SCAN single point in our DFT code (148 atoms): 1,083 s on 16 vCPUs (AMD EPYC).", "r²SCAN single point in our DFT code (200 atoms): 234 s on 16 vCPUs (AMD EPYC)."]}